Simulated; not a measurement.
{"formula": "LiSrBO3", "space_group": "P2_1/c", "property": "an insulator's quasiparticle gap, with spin–orbit coupling", "method": {"name": "G₀W₀ with spin–orbit coupling, starting from the crystal as relaxed in r²SCAN", "program": "dft", "run_in": "G₀W₀ with spin–orbit coupling", "as_run": ["G₀W₀ from r²SCAN, by the DFT code, on the structure that r²SCAN relaxed in the DFT code, with the screening's full dependence on frequency and without phonons. Each band edge is then moved as spin–orbit coupling moves it in r²SCAN."], "by_quantity": ["band gap, least direct gap: G₀W₀ from r²SCAN, plus r²SCAN's shift by spin–orbit coupling"], "in_general": "One step of many-body perturbation theory corrects the band edges, usually r²SCAN's. With elements beyond Ni, each then moves as spin–orbit coupling moves it in r²SCAN. Excitons and phonons are left out. On 23 heavy-atom crystals it missed measured gaps by 0.2 eV on average and 0.9 at worst, mostly too wide. Beyond those, CsF's was 0.8 too narrow. Copper's filled d levels make gaps about 1 eV too narrow, probably partly because our basis is incomplete. The DFT code calculates the quasiparticle levels, and r²SCAN's with and without the coupling. Our own scripts extrapolate the first in plane waves and k-points, interpolate them onto the crystal's denser bands, and add the coupling's effect.", "caveats": ["Leaving out phonons usually makes such a gap too wide, but G₀W₀ itself can fall short here, and the two errors then partly cancel: against measured gaps with the phonons' narrowing removed, G₀W₀ from r²SCAN was 0.3 eV too narrow in MgO and 0.9 in LiF.", "No parameter was fitted to measurement, but r²SCAN is G₀W₀'s usual start here because it came nearest to measured gaps in tests, which may have included this crystal."]}, "notes": ["G₀W₀ from r²SCAN, by the DFT code, on the structure that r²SCAN relaxed in the DFT code, with the screening's full dependence on frequency and without phonons. Each band edge is then moved as spin–orbit coupling moves it in r²SCAN.", "Leaving out phonons usually makes such a gap too wide, but G₀W₀ itself can fall short here, and the two errors then partly cancel: against measured gaps with the phonons' narrowing removed, G₀W₀ from r²SCAN was 0.3 eV too narrow in MgO and 0.9 in LiF."], "caution": "Some of these results are doubtful; see the notes after them.", "values": {"band_gap_by_G₀W₀_plus_r²SCAN's_shift_by_spin–orbit_coupling_in_eV": 7.53, "least_direct_gap_by_G₀W₀_plus_r²SCAN's_shift_by_spin–orbit_coupling_in_eV": 7.8, "excess_of_the_least_direct_gap_over_the_band_gap_by_G₀W₀_plus_r²SCAN's_shift_by_spin–orbit_coupling_in_eV": 0.27}, "structure": {"cell": {"a": 6.478, "b": 6.699, "c": 7.682, "beta": 122.64}, "sites": [["Li", "4e", 0.0915, 0.0918, 0.1937], ["Sr", "4e", 0.3347, 0.6238, 0.135], ["B", "4e", 0.2359, 0.135, 0.9256], ["O", "4e", 0.0582, 0.1123, 0.7168], ["O", "4e", 0.2574, 0.5098, 0.5621], ["O", "4e", 0.3851, 0.1997, 0.4924]], "relaxed_in": "r²SCAN", "starting_structure": "a measured one from the Crystallography Open Database"}, "notes_on_the_results": {"notes": ["Band gap in G₀W₀, with spin–orbit coupling: 7.53 eV, indirect, from the zone-boundary point k = (0.5, 0, 0) to Γ. The least direct gap is 7.80 eV, at a point near k = (0.02, 0, 0.06). Here k is in the reciprocal axes of the conventional cell. Without the coupling the band gap is 7.53 eV. The steps and the error that follow are of that gap.", "In r²SCAN, G₀W₀'s two edge states lie 5.16 eV apart. With bare exact exchange in place of r²SCAN's exchange and correlation they would lie 14.7 eV apart, so screening takes back 7.2 eV. The quasiparticles' weights Z are 0.80 at the top and 0.87 at the bottom.", "Convergence: 27 k-points, with the screening and the empty bands cut off at 100 eV, give an unconverged 6.85 eV. Extrapolating the mesh, from 12 and 27 points, changes that by 0.00 eV. Extrapolating the basis, by runs with harder PAW files and cutoffs of up to 260 eV on a coarser mesh, and by a remainder that is fitted to higher cutoffs in small cells, changes it by +0.68 eV. An edge lies between the mesh's points, where the correction is interpolated. The numerical error is about ±0.10 eV, mostly from the basis."], "on_the_method": {"caveats": ["An edge lies between the mesh's points, where the correction is interpolated. The numerical error is about ±0.10 eV, mostly from the basis."], "uncertainty_of_the_calculation": {"band gap": "0.1 eV"}}}, "run_times": {"this_calculation": ["G₀W₀@r²SCAN quasiparticle energies with their ground state, 4 runs (24 atoms): from 8 s (2 k-points, 705 bands, 100 eV screening cutoff) to 37 s (2 k-points, 1,419 bands, 165 eV screening cutoff) on 4 vCPUs (AMD EPYC), summing to 1.7 min.", "G₀W₀@r²SCAN quasiparticle energies with their ground state, 2 runs (24 atoms): 16 s (3×3×3 k-mesh, 705 bands, 100 eV screening cutoff) and 61 s (2 k-points, 2,741 bands, 260 eV screening cutoff) on 16 vCPUs (AMD EPYC).", "r²SCAN single point with band energies (24 atoms, 36 k-points, bands at 12 k-points): 8 s on 4 vCPUs (AMD EPYC).", "r²SCAN+SOC single point with band energies (24 atoms, 36 k-points, with a search for the band edges over many further k-points): 20 s on 16 vCPUs (AMD EPYC).", "Together these used 33 vCPU-minutes."]}}